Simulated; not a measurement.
{"formula": "C15H9Br3N2O4S", "space_group": "P-1", "property": "refractive index and optical absorption", "method": {"name": "r²SCAN+rVV10 by independent particles, moved to HSE06's gap, without excitons, local fields, phonons or spin–orbit coupling", "program": "dft", "known_error": "In our tests on three crystals of molecules or rare-gas atoms the refractive index was 6 to 9% too high, partly because their relaxed cells are denser than the measured ones."}, "notes": ["Local fields, which are strong in a molecule or a molecular ion, would lower the index most along its bonds, and can halve the birefringence, though they hardly changed a carbonate's.", "The onsets rest on HSE06's gap, which is too narrow in such crystals, and leave out excitons, which lower a real edge and so take back much of that error, or reverse it. In our two tests, that gap lay 0.3 and 0.4 eV above the measured edge of absorption.", "Coordinates of k are in the reciprocal axes of the conventional cell.", "The remaining notes are on the crystal's structure and ground state.", "In a crystal of molecules, the gap in r²SCAN+rVV10 was typically 35 to 45% narrower than by G₀W₀ in our tests."], "values": {"refractive_index_at_long_wavelengths": 1.89, "electronic_permittivity": 3.58, "refractive_index_at_589_nm": 1.97, "refractive_index_at_589_nm_by_polarisation": {"at 37° from a": 1.71, "at 33° from b": 1.94, "at 31° from c": 2.23}, "birefringence_at_long_wavelengths": 0.416, "birefringence_at_589_nm": 0.521, "abbe_number": 13, "onset_of_direct_absorption_at_1_per_μm_eV": 3.42, "onset_above_band_gap_eV": 0.01, "onset_of_direct_absorption_at_10_per_μm_eV": 3.46, "direct_absorption_at_589_nm_per_μm": 0, "efficiency_of_an_ideal_solar_cell_0.5_μm_thick_by_direct_absorption_percent": 1.6}, "structure": {"cell": {"a": 7.205, "b": 8.701, "c": 12.908, "alpha": 82.31, "beta": 85.84, "gamma": 89.89}, "sites": [["C", "2i", 0.0166, 0.2267, 0.3934], ["C", "2i", 0.0353, 0.7271, 0.4241], ["C", "2i", 0.0726, 0.6345, 0.7747], ["C", "2i", 0.0889, 0.7125, 0.5261], ["C", "2i", 0.1211, 0.659, 0.8787], ["C", "2i", 0.1222, 0.1877, 0.5994], ["C", "2i", 0.1771, 0.1446, 0.4219], ["C", "2i", 0.1955, 0.5403, 0.9434], ["C", "2i", 0.23, 0.122, 0.5238], ["C", "2i", 0.2734, 0.5643, 0.0414], ["C", "2i", 0.3049, 0.7147, 0.0654], ["C", "2i", 0.325, 0.4387, 0.1124], ["C", "2i", 0.3769, 0.7401, 0.1582], ["C", "2i", 0.3982, 0.4637, 0.2053], ["C", "2i", 0.4213, 0.6134, 0.2292], ["H", "2i", -0.0253, 0.837, 0.9432], ["H", "2i", 0.0342, 0.8657, 0.7418], ["H", "2i", 0.118, 0.678, 0.3636], ["H", "2i", 0.1499, 0.402, 0.8491], ["H", "2i", 0.3107, 0.3217, 0.0936], ["H", "2i", 0.3519, 0.0548, 0.5438], ["H", "2i", 0.4022, 0.8579, 0.1721], ["H", "2i", 0.4396, 0.3651, 0.2588], ["H", "2i", 0.4793, 0.6318, 0.3018], ["O", "2i", 0.067, 0.5028, 0.7476], ["O", "2i", 0.205, 0.3969, 0.9189], ["O", "2i", 0.2089, 0.0063, 0.0145], ["O", "2i", 0.435, 0.886, 0.8962], ["N", "2i", 0.0373, 0.7659, 0.7091], ["N", "2i", 0.1006, 0.8104, 0.9083], ["S", "2i", 0.2726, 0.8725, 0.9684], ["Br", "2i", 0.1845, 0.1451, 0.7401], ["Br", "2i", 0.3257, 0.6248, 0.5484], ["Br", "2i", 0.3281, 0.0587, 0.3186]], "relaxed_in": "r²SCAN+rVV10", "starting_structure": "a measured one from the Crystallography Open Database"}, "ground_state": {"method": "r²SCAN+rVV10", "program": "dft", "energy_above_hull_meV_per_atom": 306, "magnetic_order": "none"}, "notes_on_the_results": {"notes": ["Every transition is moved up by 0.71 eV, which makes the least direct gap 3.42 eV, as in HSE06. That is also its band gap, to within 0.02 eV.", "The transition across r²SCAN+rVV10's least direct gap, at the zone-boundary point k = (0.5, 0.5, 0.5), is forbidden or nearly so: its Kane energy 2|p|²/m is under 0.01 eV. The first transition at that point whose mean Kane energy is 1 eV or more lies 0.18 eV higher. But absorption is strong just above that gap, so the transition across the least direct gap doesn't describe the edge.", "Some polarisation reaches 1 per μm at 3.42 eV, and each has done so by 4.11 eV. But they don't all reach it at once until 4.27 eV.", "Up to 10 eV, the mean ε₂, smoothed by 0.1 eV, has peaks of 2.9 at 3.6 eV and 4.3 at 5.1 eV.", "The remaining notes are on the crystal's structure and ground state.", "Its volume ends 6% smaller than in the measured structure from which it began. The calculation leaves out thermal and zero-point expansion."]}, "run_times": {"this_property": ["HSE06 single point with band energies (68 atoms, 12 k-points, bands at 6 k-points): 56 s on 32 vCPUs (Intel Xeon).", "r²SCAN+rVV10 single point with independent-particle optics (68 atoms, 24 k-points, 311 bands, k·p interpolation between the k-points): 1.8 min on 16 vCPUs (Intel Xeon).", "r²SCAN+rVV10 single point with independent-particle optics (68 atoms, 24 k-points, 1 k-point for the optics, 100 empty bands): 61 s on 16 vCPUs (Intel Xeon).", "Together these used 75 vCPU-minutes."]}}